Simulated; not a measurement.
{"formula": "TaFeSi", "space_group": "Pnma", "property": "magnetic ordering temperature, exchange couplings and magnons", "method": {"name": "r²SCAN linear response, with a classical Monte Carlo", "program": "The DFT code and UppASD 6.0.2"}, "notes": ["The spins are turned slightly, with all the electrons free to relax, and the energy is mapped on E = −Σ J e·e over pairs of unit vectors, so a positive J favours parallel spins.", "The Curie–Weiss temperature is much rougher than an ordering temperature, and can have the wrong sign where couplings compete.", "A coupling's neighbours are the number of such pairs that an atom of its first site has, on average.", "The values leave out spin–orbit coupling.", "The remaining notes are on the crystal's structure and ground state.", "r²SCAN can give a metal moments that are too large, or that the real one lacks, and can choose the wrong order."], "caution": "Some of these results are doubtful; see the notes after them.", "structure": {"cell": {"a": 6.292, "b": 3.513, "c": 7.401}, "sites": [["Ta", "4c", 0.0328, 0.25, 0.1681], ["Fe", "4c", 0.1374, 0.25, 0.564], ["Si", "4c", 0.2673, 0.25, 0.8698]], "relaxed_in": "r²SCAN", "starting_structure": "a calculated one from the Materials Project"}, "values": {"neel_temperature_K": 549, "mean_field_temperature_K": 866, "curie_weiss_temperature_K": 356, "model_keeps_the_order": true, "magnon_bandwidth_meV": 356, "fastest_magnon_speed_km_per_s": 43, "slowest_magnon_speed_km_per_s": 26, "mean_spins_with_what_they_induce_μB": {"Fe": 2.03}, "chief_couplings": [{"pair": "Fe–Fe", "distance_Å": 2.64, "neighbours": 2, "spins": "parallel", "J_meV": 66.4}, {"pair": "Fe–Fe", "distance_Å": 3.51, "neighbours": 2, "spins": "parallel", "J_meV": 6.8}, {"pair": "Fe–Fe", "distance_Å": 4.18, "neighbours": 2, "spins": "opposed", "J_meV": -26.9}, {"pair": "Fe–Fe", "distance_Å": 4.33, "neighbours": 4, "spins": "opposed", "J_meV": 12.7}, {"pair": "Fe–Fe", "distance_Å": 4.98, "neighbours": 2, "spins": "parallel", "J_meV": 7.0}, {"pair": "Fe–Fe", "distance_Å": 5.46, "neighbours": 4, "spins": "opposed", "J_meV": -14.4}, {"pair": "Fe–Fe", "distance_Å": 5.62, "neighbours": 2, "spins": "opposed", "J_meV": -7.2}, {"pair": "Fe–Fe", "distance_Å": 5.62, "neighbours": 2, "spins": "parallel", "J_meV": 3.8}]}, "ground_state": {"method": "r²SCAN", "program": "dft", "energy_above_hull_meV_per_atom": 0, "magnetic_order": "antiferromagnetic"}, "notes_on_the_results": {"notes": ["In this calculation it is a metal.", "All of one atom's couplings add up to: Fe +224 meV. In such a sum each counts as positive where it favours this order. The model fades them out between 12 and 24 Å, and each sum is of the faded ones, though the chief couplings are given whole. In the model, parallel spins lie 66 meV per spin above this order, with the structure held.", "In the model this order is stable against every small turn, so no spiral, canting or other order lies lower.", "Couplings that oppose this order cancel 38% of those that favour it. The Monte Carlo's figure is sensitive to errors in that share.", "The magnons are from linear spin-wave theory without anisotropy. The higher magnons would be broadened by the electrons' spin flips.", "The response is on a k-mesh of 576 points, with a smearing of 0.1 eV.", "A metal's distant couplings converge slowly. In our test on 142 metals of up to 16 atoms, by the force theorem, a k-mesh 1.5 times as fine, with the couplings faded out by 36 Å, changed the mean-field temperature by a median 1%. It changed those stiffnesses and magnon speeds that we would give as values by a median 3%, and one in ten by over 14%, and it reversed the order's stability against small turns in 9 of the metals.", "The remaining notes are on the crystal's structure and ground state.", "Learned potentials relaxed some other structures of this formula and put them higher, and DFT didn't calculate them, so one may still be lower."]}, "run_times": {"this_property": ["r²SCAN single point (12 atoms, 96 k-points, spin-polarised, light settings): 14 s on 4 vCPUs (AMD EPYC).", "r²SCAN single point with exchange couplings (12 atoms, 576 k-points, spin-polarised): 23 min on 16 vCPUs (Intel Xeon).", "UppASD, classical Heisenberg Monte Carlo temperature scan with the model's ground state and spin waves (4 spins and 2,832 couplings per cell, supercells of some thousands of spins): 5.6 min on 4 vCPUs (AMD EPYC).", "Together these used 6.6 vCPU-hours."]}}